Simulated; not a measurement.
{"formula": "KCrO2", "space_group": "R-3m", "property": "electronic permittivity and Born charges", "method": {"name": "HSE06 perturbation theory, with the ions held, on the structure from r²SCAN+U (U = 1 eV on Cr), in its magnetic order and averaged over that order's domains", "program": "dft", "known_error": "In our tests of HSE06 on 15 magnetic insulators, beside four in which it gave no value or didn't finish, the electronic permittivity was typically 6% from the measured one, and no crystal's mean error was much over 10%, except in two compounds of Eu, whose values were 20 and 51% too high."}, "notes": ["The indices and the reflectance, at normal incidence, hold well below the gap and above the vibrations, and the polarisability is by Clausius and Mossotti's relation. A single permittivity is a mean over directions, and the single index and the reflectance follow from the mean electronic permittivity. The principal indices are listed lowest first, and the birefringence is their spread.", "Tensors have x along a and y in the plane of a and b, and a Born tensor is that of the atom at its site's listed position, with a row for each direction of the field.", "The structure's stability wasn't tested in HSE06.", "The remaining notes are on the crystal's structure and ground state.", "In our tests on oxides, the gap in r²SCAN with a U missed measured ones by 0.5 eV on average, and was about as often too wide as too narrow.", "r²SCAN+U can choose the wrong magnetic order, or give one to a crystal that really has none."], "caution": "Some of these results are doubtful; see the notes after them.", "structure": {"cell": {"a": 3.055, "c": 17.85}, "sites": [["K", "3a", 0, 0, 0], ["Cr", "3b", 0, 0, 0.5], ["O", "6c", 0, 0, 0.2236]], "relaxed_in": "r²SCAN+U (U = 1 eV on Cr)", "starting_structure": "a measured one from the Crystallography Open Database"}, "values": {"electronic_permittivity": 3.9, "refractive_index": 1.97, "principal_refractive_indices": [1.815, 2.049, 2.049], "birefringence": 0.233, "reflectance_below_the_gap": 0.107, "electronic_polarisability_Å3_per_formula_unit": 5.64, "electronic_permittivity_tensor": [[4.2, 0, 0], [0, 4.2, 0], [0, 0, 3.29]], "born_charges_e": [{"site": "K", "mean": 1.29, "tensor": [[1.03, 0, 0], [0, 1.03, 0], [0, 0, 1.81]]}, {"site": "Cr", "mean": 2.93, "tensor": [[3.66, 0, 0], [0, 3.66, 0], [0, 0, 1.47]]}, {"site": "O", "mean": -2.11, "tensor": [[-2.35, 0, 0], [0, -2.35, 0], [0, 0, -1.64]]}]}, "ground_state": {"method": "r²SCAN+U", "program": "dft", "energy_above_hull_meV_per_atom": 0, "magnetic_order": "antiferromagnetic"}, "notes_on_the_results": {"notes": ["Those differ slightly, which adds to the error of any difference between the runs, and can by itself fail a check.", "The field's k-mesh was a little too coarse. So HSE06's response is corrected by half of the change that PBEsol+U shows from that mesh to a converged one, since HSE06's electronic permittivity changed by about that share in our tests. Uncorrected, the mean electronic permittivity is 3.86.", "The remaining notes are on the crystal's structure and ground state.", "The lowest calculated mixture of competing phases rests on the fitted energy of Cr, with which that metal's compounds are usually off by 0.1 eV for each of its atoms, and seldom by over 0.3. Alloys and other metal-rich compounds of Cr are left out in r²SCAN+U, and one of them might lower the mixture."]}, "run_times": {"this_property": ["HSE06 single point (16 atoms, 15 k-points, spin-polarised): 12 s on 16 vCPUs (AMD EPYC).", "HSE06 DFPT permittivity and Born charges with their ground state (16 atoms, 15 k-points, spin-polarised): 9.9 min on 16 vCPUs (Intel Xeon).", "PBEsol+U single point (16 atoms, 60 k-points, spin-polarised): 8 s on 4 vCPUs (AMD EPYC).", "PBEsol+U single point (16 atoms, 225 k-points, spin-polarised): 6 s on 16 vCPUs (AMD EPYC).", "PBEsol+U single point with band energies, 3 runs (16 atoms, 225 k-points, spin-polarised): from 9 s (bands at 11 k-points) to 18 s (bands at 111 k-points) on 16 vCPUs (AMD EPYC), summing to 39 s.", "PBEsol+U DFPT permittivity and Born charges with their ground state (16 atoms, 15 k-points, spin-polarised): 36 s on 16 vCPUs (AMD EPYC).", "PBEsol+U DFPT permittivity and Born charges with their ground state (16 atoms, 80 k-points, further k-points of its own for the field's response, spin-polarised): 27 s on 16 vCPUs (AMD EPYC).", "Together these used 3.2 vCPU-hours."]}}